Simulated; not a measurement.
{"formula": "Bi4As3S", "space_group": "Pm", "property": "surface energy and work function", "of": {"face": "(1 0 -1)", "terminations": ["2 Bi, with 2 As at 0.14 Å beneath it as cut", "AsS, with 2 Bi at 0.22 Å beneath it as cut"]}, "method": {"name": "r²SCAN+rVV10 on a slab", "program": "dft", "known_error": "In our r²SCAN tests, work functions were 0.2 eV too low on average and up to 0.7 (37 faces of 16 crystals), and five elements' mean surface energies within 21% of measurement; compounds' are untested."}, "notes": ["The surface stress is rough: in our test on one face of a metal, it went from 0.8 to 1.9 N/m with the mesh and the thickness.", "The cut breaks 8.3 Bi–As (2.85 to 3.19 Å) and 2.8 Bi–S (2.81 Å) bonds per nm², for the two new faces together.", "The slab's two sides differ, so its energy and stress are their means, and any pair of numbers is in the order of the terminations.", "The slab is bare and stoichiometric. A learned potential (PET-OMat) chose its cut and starting positions, from which r²SCAN+rVV10 relaxed it, with its middle held. A reconstruction may have been missed, and no other thickness was tried.", "The values leave out spin–orbit coupling."], "structure": {"cell": {"a": 7.36, "b": 4.334, "c": 7.211, "beta": 110.33}, "sites": [["Bi", "1a", 0, 0, 0], ["Bi", "1a", 0.4951, 0, 0.4957], ["Bi", "1b", 0.0046, 0.5, 0.5115], ["Bi", "1b", 0.5029, 0.5, 0.012], ["As", "1a", 0.214, 0, 0.7456], ["As", "1a", 0.7135, 0, 0.2454], ["As", "1b", 0.2118, 0.5, 0.2425], ["S", "1b", 0.6937, 0.5, 0.736]], "relaxed_in": "r²SCAN+rVV10", "starting_structure": "a calculated one from the Alexandria database", "slab": {"atoms": 24, "thickness_A": 17.9, "surface_cell": {"a": 4.33, "b": 8.32, "gamma": 90.0}}}, "values": {"mean_surface_energy_J_per_m2": 0.43, "work_function_eV": [3.99, 4.0], "mean_tensile_surface_stress_averaged_over_directions_N_per_m": 0.9, "outer_atoms_move_out_from_slab_middle_A": [{"Bi": -0.09}, {"As": -0.02, "S": -0.19}]}, "ground_state": {"method": "r²SCAN+rVV10", "program": "dft", "energy_above_hull_meV_per_atom": 73, "magnetic_order": "none"}, "notes_on_the_results": {"notes": ["Another cut of this face gives 0.48 J/m², as the mean of its two sides."]}, "run_times": {"this_property": ["The learned potential PET-OMat, first guess at the structure, which DFT may not use (8 atoms): 7 s on 4 vCPUs (AMD EPYC).", "The learned potential PET-OMat, screening and relaxations of candidate slabs, 3 runs (at most 112 atoms): from 51 s (1 face) to 2.4 min (13 faces) on 16 vCPUs (Intel Xeon), summing to 4.2 min.", "r²SCAN+rVV10 relaxation in a fixed cell, 5 runs (cell with vacuum): from 15 s (16 atoms, 45 k-points, 6 steps) to 74 s (24 atoms, 45 k-points, 12 steps) on 16 vCPUs, summing to 3.2 min.", "r²SCAN+rVV10 single point, 8 runs: from 30 s (24 atoms, 91 k-points, cell with vacuum) to 2.0 min (16 atoms, 490 k-points) on 16 vCPUs, summing to 10 min.", "Together these used 4.7 vCPU-hours.", "These runs were for 5 cuts of its faces together."]}}